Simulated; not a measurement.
{"material": "amorphous Si₇₂B₂₈ oxynitride with 51% N", "nominal_atomic_percent": {"B": 11.28, "N": 30.45, "O": 29.26, "Si": 29.01}, "how_its_cells_were_made": "The learned potential PET-MAD-S 1.6 cooled 6 melts of about 101 atoms (starting temperature 3800 to 4400 K) at 110 to 120 K/ps, with its pressure corrected to DFT's, to 45% of their starting temperature, and then to 300 K in a few ps. VASP, in r²SCAN+rVV10 without spin, then relaxed each glass's atoms and volume at 0 K. Springs kept the hot anions from pairing. So fast a quench leaves more disorder than a real glass has, and the composition may really crystallise or unmix.", "caution": "Some of these results are doubtful; see the notes after them.", "cell": "Number 1 of 6. One cell's values scatter about the glass's.", "atoms_in_the_cell": {"B": 11, "N": 31, "O": 30, "Si": 30}, "structure": {"method": "A learned potential's quench, last relaxed in r²SCAN+rVV10 by our DFT code.", "cubic_cell_side_angstrom": 10.672, "positions_angstrom": {"B": [[7.05, 8.24, 1.73], [0.36, 10.13, 9.27], [3.6, 4.23, 9.54], [9.25, 2.73, 7.73], [0.77, 7.08, 0.93], [2.91, 2.09, 10.31], [3.54, 0.17, 3.99], [7.61, 5.22, 10.5], [5.32, 5.67, 0.07], [9.96, 7.23, 9.56], [8.92, 9.14, 3.24]], "N": [[0.9, 10.24, 10.46], [2.13, 5.16, 3.98], [10.38, 5.32, 4.45], [5.33, 1.24, 7.76], [7.42, 10.2, 8.82], [4.51, 6.84, 0.03], [2.41, 9.9, 3.87], [10.28, 9.42, 2.79], [1.48, 2.24, 10.42], [10.3, 9.95, 8.1], [6.57, 5.46, 0.77], [9.62, 2.28, 9.09], [8.36, 8.28, 2.23], [2.59, 5.21, 9.24], [0.22, 0.42, 5.14], [7.93, 4.96, 3.09], [8.57, 2.01, 1.11], [0.66, 1.12, 2.29], [5.79, 8.08, 2.4], [10.34, 7.65, 0.2], [5.21, 5.47, 3.27], [3.86, 7.24, 4.28], [9.54, 1.79, 6.7], [10.35, 6.06, 8.73], [3.78, 2.75, 9.45], [6.7, 8.53, 0.32], [6.83, 2.58, 9.95], [6.12, 0.49, 0.79], [9.32, 2.56, 3.85], [6.63, 7.68, 4.99], [6.25, 10.37, 6.08]], "O": [[3.2, 8.73, 6.29], [8.74, 4.43, 10.67], [3.9, 0.7, 5.2], [4.0, 4.53, 5.57], [4.33, 0.47, 2.9], [1.23, 7.67, 4.6], [1.99, 7.07, 0.39], [5.76, 2.54, 5.42], [10.37, 3.83, 2.07], [8.1, 6.51, 6.97], [4.04, 9.4, 0.79], [4.93, 9.3, 8.29], [1.21, 1.14, 7.89], [6.06, 3.07, 2.01], [3.21, 1.07, 0.66], [2.98, 7.7, 8.59], [8.9, 7.96, 9.04], [4.8, 4.6, 10.11], [8.79, 4.01, 7.51], [0.87, 3.02, 5.41], [0.91, 3.62, 8.14], [5.26, 7.0, 7.18], [8.85, 10.04, 0.33], [5.46, 3.82, 7.74], [8.37, 9.01, 6.6], [8.2, 9.81, 4.18], [7.53, 5.72, 9.22], [1.41, 5.46, 6.63], [0.56, 6.74, 2.21], [6.49, 5.07, 5.76]], "Si": [[6.51, 4.69, 2.37], [10.22, 2.06, 5.14], [5.11, 8.18, 0.83], [3.02, 6.74, 9.89], [0.04, 0.49, 6.9], [9.61, 8.88, 1.21], [0.65, 2.29, 8.94], [9.39, 4.36, 3.39], [9.89, 2.27, 2.25], [0.75, 10.48, 3.58], [0.88, 6.34, 3.71], [4.52, 0.17, 1.32], [8.55, 2.86, 10.27], [7.3, 9.22, 5.38], [6.63, 6.58, 6.3], [5.5, 7.16, 3.75], [7.26, 10.04, 10.55], [8.71, 9.26, 8.14], [1.08, 4.6, 5.26], [3.76, 5.48, 4.22], [5.42, 3.97, 6.13], [1.14, 5.19, 8.22], [6.81, 2.07, 0.99], [6.04, 10.39, 7.83], [2.69, 8.39, 4.76], [5.46, 2.59, 8.83], [5.28, 1.11, 6.0], [1.35, 0.86, 0.75], [8.73, 5.55, 8.11], [4.12, 8.14, 7.5]]}}, "density": {"method": "The volume that VASP's r²SCAN+rVV10 gave after the learned potential's quench.", "known_error": "It was 4% from the measured density (root mean square) in 45 oxide glasses and dense films.", "g_per_cm3": 2.56}, "thermal_conductivity": {"method": "Calculated by the harmonic theory of Allen and Feldman, in r²SCAN+rVV10 without spin, by our plane-wave PAW DFT code. That relaxed the cell's atoms again at its volume, to 0.003 eV/Å, and found its force constants by perturbation theory, at 500 eV and Γ. They were interpolated to 4×4×4 wavevectors, with the long-ranged forces of the Born charges. A mode's diffusivity sums its couplings to the others by the heat flux, and we gave that sum's delta function a Gaussian's standard deviation of 1.8 meV, which is four spacings of the lower half of the modes. The modes have Bose–Einstein statistics, and the structure is frozen at every temperature. Anharmonicity, the long free paths of sound waves, any electrons' heat and a film's interfaces are left out.", "known_error": "It usually reads low, and it failed its check on films. For about 55 bulk oxide glasses at room temperature, it gave a median 0.8 of the measured value, and 0.65 to 1.1 for eight in ten. About a quarter of those were measured as diffusivities, which we multiplied by our own heat capacities. For 19 oxide and nitride films the median was 0.8 too, but that range was 0.5 to 1.6, and it predicted the changes between one laboratory's films no better than assuming none. In–Zn and In–Ga–Zn oxides read 0.45 to 0.75, and no oxide of Hf or Zr could be checked. Other temperatures are nearly unchecked, and the cold values can be much lower still, as Si₃N₄'s was at 100 K.", "at_300_k_w_per_m_k": 1.01, "along_x_y_and_z_at_300_k_w_per_m_k": [0.987, 0.996, 1.05], "by_temperature_w_per_m_k": {"100 K": 0.407, "150 K": 0.623, "200 K": 0.789, "250 K": 0.914, "300 K": 1.01, "400 K": 1.14, "500 K": 1.23, "600 K": 1.28}}, "dielectric_response": {"method": "Perturbation theory in r²SCAN+rVV10 by our DFT code, on a shifted 2×2×2 mesh, with the ions' part from the harmonic modes at Γ. One soft mode can dominate that part in a cell.", "known_error": "These weren't themselves checked against measurements. In 356 oxide cells both constants were a median 2% above those of a method in VASP, whose static constant erred by about 25% against measured oxides. That one was 1.6 to 1.8 times too high for five of nine films with much La or Zr, and only 0.4 to 0.6 of the four highest measured constants, those of Nb₂O₅, SrTa₂O₆, LaLuO₃ and a bismuth borate.", "electronic_dielectric_constant": 3.03, "static_dielectric_constant": 5.63, "mean_born_charges_e": {"B": 2.09, "N": -2.13, "O": -1.8, "Si": 3.24}}, "notes_on_the_results": {"caution": ["In this cell, as last relaxed in r²SCAN+rVV10 by our DFT code, boron has only two neighbours within 2 Å at 1 of 11 sites. The learned potential's fast quench often leaves such atoms, which a real glass needn't have. In r²SCAN+rVV10, cells with them typically have a harmonic mode at 1,800 to 2,100 cm⁻¹, which cells without them lack."]}, "run_times": ["r²SCAN+rVV10 relaxation, perturbation theory with a field and Allen–Feldman sums in our DFT code (102 atoms): 358 s on 16 vCPUs (AMD EPYC)."]}